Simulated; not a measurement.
{"formula": "SmSbTe", "space_group": "P4/nmm", "property": "Mössbauer parameters", "of": {"nucleus": "121Sb"}, "method": {"name": "r²SCAN+rVV10", "program": "our DFT code", "known_error": "These runs use's own PAW data, which differ from the ground state's."}, "notes": ["The parameters are for atoms at rest. Velocities are for the γ ray of 37.13 keV. The coupling is eQVzz, for the ground level's tabulated quadrupole moment Q of −543 mb (Stone, IAEA, INDC(NDS)-0833, 2021).", "Spin–orbit coupling is left out, which can move the gradients at and beside Sb and Te. In our tests it moved some heavy elements' by next to nothing, and Bi's in Bi₂Se₃ by over half.", "The remaining notes are on the crystal's structure and ground state.", "Sm is calculated as trivalent, with its 4f electrons held in the core, so their moment and levels are left out. Its PAW file is pslibrary's, regenerated with an added f projector that was set by agreement with VASP.", "Sm's empty 4f level may really lie below the conduction band, and narrow the gap.", "The ground state's values with spin–orbit coupling are our DFT code's without it, plus the changes that VASP finds in r²SCAN, since our DFT code can't add it with our PAW files that hold 4f electrons in the core."], "structure": {"origin_choice": 2, "cell": {"a": 4.285, "c": 9.423}, "sites": [["Sm", "2c", 0.25, 0.25, 0.2758], ["Sb", "2a", 0.75, 0.25, 0], ["Te", "2c", 0.25, 0.25, 0.6234]], "relaxed_in": "r²SCAN+rVV10", "starting_structure": "a calculated one from the Materials Project"}, "values": {"sites": {"Sb": {"isomer_shift_mm_per_s": -1.09, "quadrupole_coupling_mm_per_s": 19.37, "Vzz_1e21_V_per_m2": -44.2, "asymmetry": 0, "Vzz_axis": "along c"}}}, "ground_state": {"method": "r²SCAN+rVV10", "program": "our DFT code", "energy_above_hull_meV_per_atom": 0, "magnetic_order_without_4f_moments": "none"}, "notes_on_the_results": {"notes": ["By Löwdin's projections in our DFT code, Sb's valence shell holds 1.67 s and 3.41 p electrons, of which the p orbital along the axis of Vzz holds 1.43 electrons, and the two across it 0.99 each on average. These counts move charge from anions to cations, so they compare only between sites with like neighbours, and to about 0.03 electron. In our tests such counts followed large changes of a gradient, but not always those of about 10%. In a few test crystals an s electron was worth about −19 mm/s of shift, and a p electron +1.", "The isomer shift is against InSb, from the density at the nucleus by a straight line that is fitted to the measured shifts of 16 sites. How well it ranks similar crystals hasn't been tested. Any hyperfine field from the 4f moments of Sm is left out."]}, "run_times": {"this_property": ["Our DFT code, r²SCAN+rVV10 single point with electric field gradients (6 atoms, 2,352 k-points): 95 s on 4 vCPUs (Intel Xeon).", "Our DFT code, r²SCAN+rVV10 single point with electric field gradients on a coarser k-mesh as a check (6 atoms, 1,152 k-points): 53 s on 4 vCPUs (Intel Xeon).", "Our DFT code, r²SCAN+rVV10 single point (6 atoms, 216 k-points): 9 s on 4 vCPUs (AMD EPYC).", "Together these used 10 vCPU-minutes."]}}